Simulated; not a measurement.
{"formula": "Ta2Pt3S8", "space_group": "Pbam", "property": "Seebeck coefficient against doping and temperature", "of": {"carriers": "holes"}, "method": {"name": "Boltzmann equation at a constant relaxation time, on r²SCAN's bands with spin–orbit coupling", "program": "The DFT code and BoltzTraP2 26.3.1", "known_error": "In our tests on 18 doped crystals with gaps under 1 eV in r²SCAN, it missed 76 measured coefficients by 24 μV/K in the median, and nine in ten by under 100. Our checks add no k-points between the lines that a note describes, so a value can occasionally be off by several times what they show, above all where many bands cross near an edge, as in a supercell."}, "notes": ["Each mass is that of one parabolic band with as many holes and the same conductivity or Seebeck coefficient. Those are of the holes alone, and count the undoped crystal's own among them.", "The values without an axis are for grains of all orientations side by side.", "While one sign of carrier conducts, the coefficient depends on how the relaxation time changes with energy, and not on its length. The second set of values has scattering in proportion to the density of states, which in doped crystals missed measurements by more, nearly always falling short, and sometimes had the wrong sign.", "The highest power factor is sought among the dopings of 10¹⁷ to 10²¹ per cm³ that give the coefficient the carriers' own sign, and leave the Fermi level within 0.5 eV of the gap.", "Doping only moves the Fermi level in the static crystal's bands, which is crude at 10²¹ per cm³. Phonon drag and polarons are left out, and whether the crystal can be so doped or so heated isn't calculated."], "caution": "Some of these results are doubtful; see the notes after them.", "structure": {"cell": {"a": 10.618, "b": 14.634, "c": 3.46}, "sites": [["Pt", "2a", 0, 0, 0], ["Pt", "4g", 0.1416, 0.2751, 0], ["Ta", "4h", 0.199, 0.8761, 0.5], ["S", "4g", 0.0321, 0.8427, 0], ["S", "4g", 0.2204, 0.9982, 0], ["S", "4h", 0.0703, 0.372, 0.5], ["S", "4h", 0.2362, 0.7107, 0.5]], "relaxed_in": "r²SCAN", "starting_structure": "a calculated one from the Materials Project"}, "values": {"net_doping_per_cm3": [1e+18, 1e+19, 1e+20, 1e+21], "seebeck_coefficient_microvolt_per_K": {"300 K": [553, 355, 160, 38], "600 K": [616, 434, 240, 94], "900 K": [-183, 400, 304, 140]}, "seebeck_coefficient_with_scattering_by_density_of_states_microvolt_per_K": {"300 K": [531, 332, 133, -51], "600 K": [565, 385, 186, -1], "900 K": [-260, 311, 233, 49]}, "seebeck_coefficient_by_axis_microvolt_per_K": {"a": {"300 K": [559, 360, 161, 25], "600 K": [624, 428, 233, 85], "900 K": [253, 465, 295, 129]}, "b": {"300 K": [567, 368, 173, 50], "600 K": [646, 452, 257, 98], "900 K": [309, 485, 311, 132]}, "c": {"300 K": [542, 344, 151, 40], "600 K": [592, 428, 235, 99], "900 K": [-377, 304, 308, 154]}}, "conductivity_over_relaxation_time_1e18_per_ohm_m_s": {"300 K": [0.02, 0.2, 2.0, 11], "600 K": [0.016, 0.16, 1.5, 9.3], "900 K": [0.07, 0.12, 1.1, 7.8]}, "conductivity_over_relaxation_time_by_axis_1e18_per_ohm_m_s": {"a": {"300 K": [0.021, 0.21, 2.2, 9.8], "600 K": [0.017, 0.17, 1.6, 9.0], "900 K": [0.035, 0.12, 1.1, 7.6]}, "b": {"300 K": [0.013, 0.13, 1.3, 10], "600 K": [0.012, 0.12, 1.1, 8.2], "900 K": [0.026, 0.091, 0.85, 6.6]}, "c": {"300 K": [0.025, 0.25, 2.4, 12], "600 K": [0.02, 0.19, 1.8, 11], "900 K": [0.15, 0.16, 1.3, 9.4]}}, "undoped_seebeck_coefficient_microvolt_per_K": {"600 K": -364, "900 K": -314}, "undoped_seebeck_coefficient_with_scattering_by_density_of_states_microvolt_per_K": {"600 K": -414, "900 K": -360}, "undoped_seebeck_coefficient_by_axis_microvolt_per_K": {"a": {"600 K": 397, "900 K": 102}, "b": {"600 K": 269, "900 K": 172}, "c": {"600 K": -596, "900 K": -453}}, "undoped_conductivity_over_relaxation_time_1e18_per_ohm_m_s": {"600 K": 0.0034, "900 K": 0.078}, "undoped_conductivity_over_relaxation_time_by_axis_1e18_per_ohm_m_s": {"a": {"600 K": 0.0014, "900 K": 0.032}, "b": {"600 K": 0.0011, "900 K": 0.024}, "c": {"600 K": 0.0076, "900 K": 0.18}}, "undoped_carriers_of_each_sign_per_cm3": {"600 K": 6.1e+16, "900 K": 1.7e+18}, "fermi_level_below_the_valence_band_top_eV": {"300 K": [-0.11, -0.05, 0.03, 0.18], "600 K": [-0.27, -0.15, -0.02, 0.15], "900 K": [-0.4, -0.29, -0.1, 0.11]}, "conductivity_mass_in_electron_masses": {"300 K": [1.4, 1.4, 1.4, 2.6], "600 K": [1.8, 1.8, 1.9, 3.0], "900 K": [2.5, 2.5, 2.6, 3.6]}, "seebeck_mass_in_electron_masses": {"300 K": [1.6, 1.6, 1.4, 1.3], "600 K": [1.5, 1.5, 1.4, 1.7], "900 K": [1.6, 1.6, 1.6, 1.8]}, "highest_power_factor_over_relaxation_time_1e10_W_per_m_K2_s": {"300 K": 5.0, "600 K": 9.9, "900 K": 16}, "doping_at_that_power_factor_per_cm3": {"300 K": 9e+19, "600 K": 3e+20, "900 K": 7e+20}, "seebeck_coefficient_at_that_power_factor_microvolt_per_K": {"300 K": 166, "600 K": 169, "900 K": 160}, "gap_of_these_bands_eV": 0.8}, "ground_state": {"method": "r²SCAN", "program": "dft", "energy_above_hull_meV_per_atom": 0, "magnetic_order": "none"}, "notes_on_the_results": {"notes": ["The undoped crystal's own electrons and holes change the coefficient by 10 μV/K or more up to 10¹⁸ per cm³ at 600 K and up to 10¹⁹ at 900 K, and the second set's often at heavier doping and lower temperature too. Those values, of which some even have their sign reversed, hang on the gap, and on giving electrons and holes the same relaxation time. r²SCAN usually makes a gap too narrow.", "The bands have a gap of 0.80 eV, against a gap of 0.89 eV without spin–orbit coupling.", "The sums count the calculated bands' states within 1.2 eV of the band edges, with BoltzTraP2's limit on the Fermi function's argument (fd._FD_XMAX) set to 60. For the second set, our script finds the mean squared velocity at each energy in bins of 0.005 meV, on up to eight randomly shifted k-meshes.", "BoltzTraP2 interpolated the bands from 666 k-points that symmetry leaves distinct, and misses further points near the edges by about 1 meV. The crystal's lattice planes lie up to 14.6 Å apart, so each k-point near a band edge was put on a line of 16 across the zone, at right angles to those planes. As a check, the sums were repeated with lines of half as many, and with a Fourier series that is smoother from one line to the next, each time with other random shifts. That changes the given tables of Seebeck coefficients and conductivities by 5% or less, with a coefficient's size taken as at least 86 μV/K and at most 500.", "The undoped values hang on the gap, and the coefficient above all on the assumption that electrons and holes have the same relaxation time. At 600 K they hold only for a perfect crystal, since a real one's defects can outnumber so few carriers. At 300 K so few carriers cross the gap that they aren't given.", "The remaining notes are on the crystal's structure and ground state.", "At its size, the gap in r²SCAN is typically 20 to 40% too narrow, by our tests, and can be under half the real one."]}, "run_times": {"this_property": ["r²SCAN+SOC single point with band energies, 3 runs (26 atoms, 42 k-points): from 34 s (bands at 24 k-points) to 2.0 min (bands at 89 k-points) on 16 vCPUs (AMD EPYC), summing to 4.2 min.", "r²SCAN+SOC single point with band energies, 4 runs (26 atoms, 42 k-points): from 1.8 min (bands at 124 k-points) to 5.6 min (bands at 125 k-points) on 16 vCPUs (Intel Xeon), summing to 14 min.", "BoltzTraP2, band interpolation and Boltzmann transport, 3 runs (26 atoms, 18 bands): from 17 s (355 irreducible k-points) to 31 s (666 irreducible k-points) on 4 vCPUs (Intel Xeon), summing to 76 s.", "Together these used 5.0 vCPU-hours."]}}